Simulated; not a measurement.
{"formula": "ZrCuGe", "space_group": "Pnma", "property": "orbital make-up of the electronic states", "method": {"name": "r²SCAN, with Löwdin's projections of the states", "program": "our DFT code", "known_error": "In our tests on 61 crystals, our DFT code and VASP agreed within 0.05 eV on a centre and 1 point on a share nine times in ten, but another choice of orbitals often changes a share by 10 to 60% of itself, and typically moves a centre by 0.1 eV, or by 0.3 for an early metal's d and 0.7 for a metal's p."}, "notes": ["Our DFT code projects the states on free atoms' orbitals, made orthogonal by Löwdin's method, and our own script averages over energy, so counts and shares are approximate.", "A shell's centre is the mean energy of the middle 80% of its filled states, over all its element's atoms, and its marks are the means around their 10% and 90% points. Its count includes its share of the bonds, so a formally empty shell has one too.", "Energies are from the Fermi level, and states are counted down to −12 eV, or −17 for Zr 4d, Ge 4s and Ge 4p. A shell may have gaps between its marks, so its centre is a mean and needn't be a level. Weight in a distant band can pull a mark far out, and the centre too.", "Densities of states are of both spins, and are converged to about 5%, except beside narrow peaks and in dips. Those at the Fermi level are averaged over about 0.1 eV, so beside a steep edge they take in its tail.", "The rest of the states lies in shells that aren't named, such as most elements' outer s, or in no orbital, as between the atoms. Most metals' empty p shells aren't projected on, so their neighbours' counts and shares take in part of that weight."], "structure": {"cell": {"a": 6.56, "b": 4, "c": 7.367}, "sites": [["Zr", "4c", 0.0086, 0.25, 0.1973], ["Cu", "4c", 0.1734, 0.25, 0.5783], ["Ge", "4c", 0.2784, 0.25, 0.9013]], "relaxed_in": "r²SCAN", "starting_structure": "a calculated one from the Materials Project"}, "values": {"filled_shells": {"Zr 4d": {"electrons_per_atom": 3.2, "centre_eV": -2.3, "lower_mark_eV": -6.6, "upper_mark_eV": -0.3}, "Cu 3d": {"electrons_per_atom": 9.7, "centre_eV": -3.77, "lower_mark_eV": -4.7, "upper_mark_eV": -2.5}, "Ge 4s": {"electrons_per_atom": 1.4, "centre_eV": -9.53, "lower_mark_eV": -10.7, "upper_mark_eV": -5.4}, "Ge 4p": {"electrons_per_atom": 3.3, "centre_eV": -3.47, "lower_mark_eV": -5.8, "upper_mark_eV": -1.3}}, "states_at_the_fermi_level_per_eV_per_atom": 0.4, "mean_states_per_eV_per_atom_in_ranges_from_the_fermi_level": {"−1.5 to 0 eV": 0.48, "−0.3 to 0 eV": 0.44, "0 to 0.3 eV": 0.34, "0 to 1.5 eV": 0.36}, "shares_at_the_fermi_level_percent": {"Zr 4d": 72, "Ge 4p": 9, "Cu 3d": 9, "Ge 4s": 1, "the rest": 9}, "states_at_the_fermi_level_per_eV_per_atom_of_its_element": {"Zr 4d": 0.86, "Cu 3d": 0.1, "Ge 4s": 0.008, "Ge 4p": 0.11}}, "ground_state": {"method": "r²SCAN", "program": "our DFT code", "energy_above_hull_meV_per_atom": 5, "magnetic_order": "none"}, "notes_on_the_results": {"notes": ["Within 1.5 eV of the Fermi level the density of states, per eV and atom and averaged over about 0.1 eV, is highest (0.71) at the lower end of that range. Within 1.5 eV of the Fermi level it is lowest (0.32) at +1.20 eV.", "The remaining notes are on the crystal's structure and ground state.", "The crystal lies 5 meV per atom above another structure of this formula, one built by analogy with a form of HfCuGe, in space group I4/mmm."]}, "run_times": {"this_property": ["Our DFT code, r²SCAN single point with density of states (12 atoms, 270 k-points, 1,530-point k-mesh for the density of states): 28 s on 16 vCPUs (AMD EPYC)."]}}